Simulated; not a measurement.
{"formula": "BiCuOSe", "space_group": "P4/nmm", "property": "sound speeds, the Debye temperature, and rough estimates of the thermal conductivity", "method": {"name": "Christoffel's equation for sound, starting from the crystal as relaxed in vdW-DF3-opt2", "program": "VASP 6.6.1", "run_in": "vdW-DF3-opt2", "by_quantity": ["Debye temperature, longitudinal speed of sound, transverse speed of sound: vdW-DF3-opt2, from the elastic constants"], "in_general": "The elastic constants, from strained cells in the ground state's own method, give the speeds and the Debye temperature. Cahill's model gives the conductivity of a glass, and Slack's formula a rough one for the crystal, with no scattering calculated and the anharmonicity guessed from Poisson's ratio. In our test on 51 measured crystals, with r²SCAN's elastic constants, Slack's was typically off by a factor of 2.6, either way. The ground state's own program gives the stresses. Our own scripts fit the elastic constants to them, and apply the published formulas."}, "structure": {"origin_choice": 2, "cell": {"a": 3.929, "c": 8.998}, "sites": [["Bi", "2c", 0.25, 0.25, 0.3593], ["Cu", "2a", 0.75, 0.25, 0], ["O", "2b", 0.75, 0.25, 0.5], ["Se", "2c", 0.25, 0.25, 0.8251]], "relaxed_in": "vdW-DF3-opt2", "starting_structure": "a calculated one from the Materials Project"}, "values": {"longitudinal_sound_speed_of_a_polycrystal_in_km/s": 3.79, "shear_sound_speed_of_a_polycrystal_in_km/s": 1.94, "Debye_mean_of_the_sound_speeds_in_km/s": 2.16, "highest_sound_speed_in_any_direction_in_km/s": 4.1, "lowest_sound_speed_in_any_direction_in_km/s": 1.8, "acoustic_impedance_of_a_polycrystal_in_MRayl": 33.3, "Debye_temperature_from_the_elastic_constants_in_K": 248, "least_lattice_thermal_conductivity_at_300_K_by_Cahill's_model_in_W/(m_K)": 0.6, "lattice_thermal_conductivity_at_300_K_by_Slack's_formula_in_W/(m_K)": 2.5}, "notes_on_the_results": {"notes": ["Sound, from the elastic constants by VASP's vdW-DF3-opt2: in a polycrystal 3.79 km/s lengthwise and 1.94 in shear, from a bulk modulus of 82.4 GPa, a shear modulus of 33.1 GPa and a density of 8.79 g/cm³. Its acoustic impedance is 33.3 MRayl.", "The three waves' speeds in km/s are 4.07, 2.20 and 1.84 along a; 3.31, 1.84 and 1.84 along c. Over all directions they range from 1.80 to 4.10.", "Debye temperature: 248 K, from a mean speed of 2.16 km/s, which is over the single crystal's directions and weights the slowest waves most.", "Cahill's model gives 0.60 W/(m K) at 300 K for the conductivity that its lattice would have as a glass, which is roughly the least that it could have.", "Slack's formula gives 2.5 W/(m K) at 300 K, for 8 atoms in the primitive cell and a Grüneisen parameter of 1.93, which is only guessed from Poisson's ratio, 0.32. No scattering of phonons was calculated."]}, "run_times": {"this_calculation": ["The learned potential PET-OMat, finite-difference Hessian to precondition DFT's relaxation, 5 runs (8 atoms): 8 to 11 s each on 4 vCPUs (Intel Xeon), summing to 49 s.", "VASP, vdW-DF3-opt2 relaxation in a fixed cell for the elastic constants, 5 runs (8 atoms, 2,312 k-points): from 5.5 min (2 steps) to 35 min (3 steps) on 16 vCPUs, summing to 90 min.", "VASP, vdW-DF3-opt2 single point for the elastic constants (8 atoms, 2,312 k-points): 3.6 min on 16 vCPUs (AMD EPYC).", "Together these used 25 vCPU-hours."]}}